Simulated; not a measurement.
{"formula": "SrCa2Br6", "space_group": "C2/m", "property": "refractive index and optical absorption", "method": {"name": "r²SCAN+rVV10 by independent particles, moved to HSE06's gap, without excitons, local fields, phonons or spin–orbit coupling", "program": "dft", "known_error": "In our tests on 54 crystals with direct gaps over 1.2 eV, it missed the refractive index measured below the gap by 3% on average, while Abbe numbers were about a quarter too high, and absorption near the edge was often only half the measured."}, "notes": ["Local fields would lower the index and the absorption most for light polarised perpendicular to its layers. In our tests on four layered semiconductors, that index less the one within the layers was 0.2 to 0.6 too high, so a large birefringence may be half the real one, and a small one many times too small or of the wrong sign.", "The onsets rest on HSE06's gap, which is too narrow in such halides, and leave out excitons, which lower a real edge and so take back part of that error. In our tests on five, that gap lay from 1.5 eV under the measured edge of absorption to 0.3 above it.", "The remaining notes are on the crystal's structure and ground state.", "The gap of a halide in r²SCAN+rVV10 is typically 25 to 35% too narrow, by our tests."], "caution": "Some of these results are doubtful; see the notes after them.", "values": {"refractive_index_at_long_wavelengths": 1.76, "electronic_permittivity": 3.1, "refractive_index_at_589_nm": 1.79, "refractive_index_at_589_nm_by_polarisation": {"at 40° from c": 1.77, "along b": 1.8, "at 45° from a": 1.8}, "birefringence_at_long_wavelengths": 0.031, "birefringence_at_589_nm": 0.033, "abbe_number": 34, "onset_of_direct_absorption_at_1_per_μm_eV": 5.93, "onset_above_band_gap_eV": 0.28, "onset_of_direct_absorption_at_10_per_μm_eV": 6.27, "direct_absorption_at_589_nm_per_μm": 0, "efficiency_of_an_ideal_solar_cell_0.5_μm_thick_by_direct_absorption_percent": 0.0}, "structure": {"cell": {"a": 17.518, "b": 4.342, "c": 7.985, "beta": 95.13}, "sites": [["Sr", "2a", 0, 0, 0], ["Ca", "4i", 0.3318, 0, 0.6597], ["Br", "4i", 0.1724, 0, 0.0985], ["Br", "4i", 0.167, 0, 0.5847], ["Br", "4i", 0.4964, 0, 0.7364]], "relaxed_in": "r²SCAN+rVV10", "starting_structure": "a calculated one from the Alexandria database"}, "ground_state": {"method": "r²SCAN+rVV10", "program": "dft", "energy_above_hull_meV_per_atom": 25, "magnetic_order": "none"}, "notes_on_the_results": {"notes": ["Every transition is moved up by 0.60 eV, which makes the least direct gap 5.66 eV, as in HSE06. That is also its band gap.", "The transition across r²SCAN+rVV10's least direct gap, at Γ, is allowed: its Kane energy 2|p|²/m is 1.81 eV, as a mean over polarisations.", "Some polarisation reaches 1 per μm at 5.67 eV, and at 6.10 eV all of them do, a spread of 0.42 eV. The first polarisation lies at 36° from c and the last at 44° from a, 87° apart.", "Up to 13 eV, the mean ε₂, smoothed by 0.1 eV, has peaks of 5.0 at 7.0 eV and 5.4 at 8.7 eV.", "Spin–orbit coupling, which is left out, narrows the band gap by 0.08 eV, and may move the onsets by as much."]}, "run_times": {"this_property": ["HSE06 single point with band energies (9 atoms, 25 k-points, bands at 6 k-points): 12 s on 16 vCPUs (AMD EPYC).", "r²SCAN+rVV10 single point with independent-particle optics (9 atoms, 60 k-points, 30-point k-mesh for the optics, 104 bands, k·p interpolation between the k-points): 60 s on 4 vCPUs (AMD EPYC).", "r²SCAN+rVV10 single point with independent-particle optics (9 atoms, 60 k-points, 1 k-point for the optics, 44 empty bands): 25 s on 4 vCPUs (AMD EPYC).", "Together these used 8.9 vCPU-minutes."]}}